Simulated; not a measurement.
{"formula": "Zr2Ag3In3", "space_group": "Pmmm", "property": "optical response and colour of a metal", "method": {"name": "r²SCAN", "program": "dft", "known_error": "In our tests on 21 metals, its reflectance near 633 nm missed the measured one by 4 percentage points in the median, but by 19 to 28 in copper, TiN and AuAl₂, and in an earlier test by 38 in VN."}, "notes": ["The spectrum is that of independent particles, without local fields or spin–orbit coupling. The free electrons' damping isn't calculated, but taken as 0.1 eV. The transitions between bands are smeared by 0.1 eV, and their lifetimes, which would smooth peaks and dips, are left out.", "A reflectance is a flat surface's at normal incidence, and the colour is that of its mirror reflection in daylight. They and ε are means over polarisations. The film is free-standing and has that mean ε, and the sunlight is AM1.5G. The sphere is far smaller than the wavelength, and a value for a range is a mean over photon energy.", "r²SCAN puts the filled d bands of Ag too high, so any transitions from them begin too low, in a true metal by some tenths of an eV.", "The lowest plasmon is taken as the first energy at which ε₁ rises through zero with an ε₂ under 2, or under 5 if that zero is sharp. The strongest peak of energy loss can lie far higher. Over 8 eV ε₁ often grazes zero, so the plasmon can be many eV wide, and another zero could have counted. Its energy hasn't been tested against measurement."], "values": {"unscreened_plasma_energy_of_free_electrons_eV": 3.66, "least_unscreened_plasma_energy_over_polarisations_eV": 3.31, "polarisation_of_plasmon_and_onset": "along a", "lowest_plasmon_eV": 12.16, "interband_onset_eV": null, "reflectance_percent": {"450 nm": 44, "550 nm": 44, "633 nm": 43, "650 nm": 43}, "permittivity_at_633_nm": {"ε1": 4.2, "ε2": 12}, "interband_ε2": {"0.5 eV": 69, "0.75 eV": 35, "1 eV": 27, "1.25 eV": 17, "1.5 eV": 13, "2 eV": 13, "3 eV": 15, "5 eV": 11}, "colour_CIELAB": {"L*": 72, "a*": 0, "b*": 0, "C*": 1}, "sunlight_absorbed_by_an_opaque_piece_percent": 47, "daylight_through_a_10_nm_film_percent": 32, "width_of_hyperbolic_range_eV": 0.0, "absorption_of_a_small_sphere_in_water_um2_per_um3": {"400 to 700 nm": 15, "700 to 1350 nm": 8.2}, "mean_interband_ε2_from_800_to_2500_nm": 28}, "structure": {"cell": {"a": 4.408, "b": 4.481, "c": 8.264}, "sites": [["Zr", "2q", 0, 0, 0.2505], ["Ag", "1e", 0, 0.5, 0], ["Ag", "2t", 0.5, 0.5, 0.2413], ["In", "1b", 0.5, 0, 0], ["In", "1d", 0.5, 0, 0.5], ["In", "1g", 0, 0.5, 0.5]], "relaxed_in": "r²SCAN", "starting_structure": "a calculated one from the Alexandria database"}, "ground_state": {"method": "r²SCAN", "program": "dft", "energy_above_hull_meV_per_atom": 70, "magnetic_order": "none"}, "notes_on_the_results": {"notes": ["The free electrons' plasma energy is 3.66 eV (3.9 along a, 3.3 along b and 3.8 along c). The plasmon is given for light polarised along a, where the crystal conducts best. That polarisation's ε₁ first rises through zero at 1.53 eV, but with an ε₂ of 11 that is too damped to count as a plasmon. The lowest zero that is sharp, or has little loss, is the plasmon at 12.16 eV.", "For light polarised along a, the ε₂ of the transitions between bands is already over 1 at 0.3 eV, the lowest energy that is looked at, so no onset is given. A clear window, in which it stays under 1 just above the plasmon, is looked for only where the plasmon lies under 5 eV.", "At 633 nm, by axis, ε is 8.5 + 12i along a, 5.8 + 13i along b and −1.7 + 13i along c. Depending on the polarisation, it reflects 39% along a, 41% along b and 49% along c, a contrast of 10 points.", "The absorption of a small sphere of it in water has no strong, clear peak between 0.5 and 5 eV, but rises to 49 μm² per μm³ by 5 eV. The sphere's plasmon needs ε₁ near −3.5 and a small ε₂.", "From 1.46 eV to 2.21 eV, ε₁ is negative for one polarisation and positive for another, and that is the widest of several such stretches. But to count as hyperbolic it has to be larger in size than ε₂ in both, and no such range is 0.05 eV wide. Within that stretch it comes nearest at 1.66 eV, where ε is 3.3 + 11i along a, 2.7 + 13i along b and −4.4 + 14i along c."]}, "run_times": {"this_property": ["r²SCAN single point with independent-particle optics (8 atoms, 392 k-points, 196-point k-mesh for the optics, 120 bands, k·p interpolation between the k-points): 72 s on 4 vCPUs (AMD EPYC)."]}}